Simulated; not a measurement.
{"material": "amorphous As₃₆Ge₅Se₅₉", "nominal_atomic_percent": {"As": 36.0, "Ge": 5.0, "Se": 59.0}, "how_its_cells_were_made": "A learned potential (a NEP) cooled 6 melts of about 100 atoms (starting temperature 1200 K) at 0.7 K/ps, under 0.3 GPa, and another, PET-MAD, annealed them. VASP, in r²SCAN+rVV10 without spin, then relaxed each glass's atoms and volume at 0 K. The melts were cooled under a load, which was chosen to bring six trial glasses near their measured densities. So fast a quench leaves more disorder than a real glass has, and the composition may really crystallise or unmix.", "cell": "Number 3 of 6. One cell's values scatter about the glass's.", "atoms_in_the_cell": {"As": 36, "Ge": 5, "Se": 59}, "structure": {"method": "A learned potential's quench, last relaxed in r²SCAN+rVV10 by our DFT code.", "cubic_cell_side_angstrom": 14.276, "positions_angstrom": {"As": [[3.87, 11.22, 3.62], [6.86, 0.04, 9.0], [11.77, 7.2, 5.99], [1.81, 5.84, 4.94], [12.27, 4.99, 7.1], [9.96, 14.11, 13.81], [13.43, 3.42, 4.25], [6.4, 1.89, 4.63], [8.12, 12.64, 4.86], [9.89, 7.42, 7.59], [5.29, 6.09, 9.22], [2.08, 12.12, 8.14], [2.93, 3.0, 14.27], [4.45, 4.92, 0.46], [13.22, 10.4, 12.54], [4.21, 2.55, 9.59], [10.7, 12.66, 7.06], [4.59, 11.01, 11.74], [1.97, 7.72, 0.87], [11.28, 2.44, 11.77], [13.34, 5.02, 10.31], [1.81, 6.62, 11.96], [1.48, 4.19, 7.67], [13.32, 0.23, 9.25], [6.1, 11.83, 0.82], [0.6, 13.91, 5.76], [10.38, 12.07, 10.94], [4.57, 0.23, 5.22], [0.48, 9.16, 3.9], [0.02, 1.83, 1.08], [6.67, 3.09, 9.99], [6.11, 3.18, 1.23], [6.91, 9.59, 3.75], [9.77, 9.36, 13.55], [5.42, 6.62, 6.76], [9.54, 1.44, 2.53]], "Ge": [[6.97, 6.1, 12.26], [8.83, 6.32, 0.5], [7.73, 6.48, 4.02], [4.68, 9.63, 8.34], [1.57, 12.74, 11.61]], "Se": [[10.52, 8.54, 11.41], [6.93, 7.6, 14.11], [6.1, 12.92, 6.21], [8.98, 11.08, 6.6], [5.09, 3.52, 3.4], [7.05, 1.08, 11.23], [7.28, 0.51, 2.88], [12.04, 2.29, 9.49], [5.67, 11.39, 9.58], [10.74, 7.68, 0.69], [12.92, 4.1, 12.52], [7.59, 2.12, 7.99], [7.42, 5.39, 6.14], [11.47, 11.06, 14.05], [9.62, 0.09, 5.68], [2.92, 10.27, 6.88], [4.8, 1.45, 0.22], [3.79, 7.9, 9.7], [3.79, 13.21, 12.35], [7.35, 6.99, 10.1], [4.12, 13.54, 3.03], [9.21, 2.05, 0.21], [4.25, 10.37, 1.35], [14.22, 13.91, 2.14], [1.46, 11.35, 3.59], [10.47, 13.6, 1.84], [12.12, 0.42, 12.78], [1.63, 10.84, 10.14], [12.46, 2.99, 2.1], [13.06, 14.08, 4.16], [8.99, 8.48, 4.3], [2.31, 8.76, 13.0], [10.36, 5.2, 8.53], [4.93, 4.87, 12.35], [9.97, 13.61, 9.17], [1.04, 0.56, 10.63], [1.08, 5.7, 14.11], [13.96, 5.77, 3.82], [12.62, 11.43, 10.4], [14.03, 1.37, 7.23], [2.55, 7.97, 4.11], [6.72, 11.14, 12.86], [9.17, 10.06, 10.23], [1.41, 6.57, 7.21], [13.98, 7.25, 11.02], [5.78, 7.49, 3.18], [11.95, 8.57, 7.94], [1.95, 2.77, 2.2], [14.18, 8.72, 1.58], [7.94, 10.52, 1.78], [4.44, 0.35, 8.79], [14.17, 12.02, 7.09], [8.78, 4.97, 2.49], [8.92, 4.92, 12.86], [6.46, 8.8, 7.02], [1.3, 4.02, 10.06], [3.88, 3.65, 7.45], [0.39, 12.08, 13.54], [11.28, 3.71, 5.3]]}}, "density": {"method": "The volume that VASP's r²SCAN+rVV10 gave after the learned potential's quench.", "known_error": "It was about 4% under the measured density in 32 chalcogenide glasses and films.", "g_per_cm3": 4.41}, "thermal_conductivity": {"method": "Calculated by the harmonic theory of Allen and Feldman, in r²SCAN+rVV10 without spin, by our plane-wave PAW DFT code. That relaxed the cell's atoms again at its volume, to 0.003 eV/Å, and found its force constants by perturbation theory, at 300 eV and Γ. They were interpolated to 4×4×4 wavevectors, with the long-ranged forces of the Born charges. A mode's diffusivity sums its couplings to the others by the heat flux, and we gave that sum's delta function a Gaussian's standard deviation of 0.38 meV, which is four spacings of the lower half of the modes. The modes have Bose–Einstein statistics, and the structure is frozen at every temperature. Anharmonicity, the long free paths of sound waves, any electrons' heat and a film's interfaces are left out.", "known_error": "It usually reads low, and it failed its check on changes. For about 35 chalcogenide glasses and films at room temperature, it gave a median of about 0.75 of the measured value, and 0.6 to 1.15 for eight in ten. Most bulk selenides read about 0.7, as did Ge₂Sb₂Te₅, the best-measured film, while one laboratory's films and two Te-rich glasses mostly read high. It followed the changes among bulk Ge–Ga–Se glasses, but among like tellurides it did worse than assuming none. Other temperatures are unchecked, and many such glasses soften or crystallise below 600 K.", "at_300_k_w_per_m_k": 0.145, "along_x_y_and_z_at_300_k_w_per_m_k": [0.13, 0.137, 0.167], "by_temperature_w_per_m_k": {"100 K": 0.128, "150 K": 0.137, "200 K": 0.141, "250 K": 0.143, "300 K": 0.145, "400 K": 0.146, "500 K": 0.147, "600 K": 0.147}}, "dielectric_response": {"method": "Perturbation theory in r²SCAN+rVV10 by our DFT code, on one shifted k-point, with the ions' part from the harmonic modes at Γ. One soft mode can dominate that part in a cell.", "known_error": "These weren't checked against measurements, and defect levels in a quenched cell's gap can inflate them. In 99 chalcogenide cells the electronic constant was a median 6% above that of a method in VASP, and the static one 9%.", "electronic_dielectric_constant": 7.72, "static_dielectric_constant": 10.1, "mean_born_charges_e": {"As": 1.55, "Ge": 2.45, "Se": -1.15}}, "run_times": ["r²SCAN+rVV10 relaxation, perturbation theory with a field and Allen–Feldman sums in our DFT code (100 atoms): 1,127 s on 16 vCPUs (AMD EPYC)."]}